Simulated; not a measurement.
{"title": "Diffusion of O through V₂N, as an interstitial", "series": ["Light impurities in V₂N, between the sites", "O in conducting nitrides, between the sites"], "method": "Plane-wave PAW DFT in VASP 6.6.1, in a neutral periodic cell of the ideal crystal, of fixed size, with no spin–orbit coupling. The supercells have no spin, though PBEsol tested the guest's main structures for a moment. The learned potentials PET-MAD-S 1.6 and PET-OMAD-S 1.0 proposed structures and shaped the optimiser's steps, and give none of the values. r²SCAN relaxed them with quicker settings: a coarse 2×2×2 k-mesh, a smearing of 0.2 eV, a cutoff of 400 eV, and softer PAW datasets, some with fewer semicore shells. Those also gave the guest's force constants, by central differences with the host held still. Its final energies are single points at 500 eV, with the recommended or harder datasets, on a 6×6×6 mesh in the coarse mesh's density (Harris's energy), extrapolated from a smearing of 0.1 eV to none. For those each structure was given any symmetry that it had within 0.1 Å, and stretched to those datasets' lattice, which was relaxed at 800 eV. r²SCAN+rVV10, PBEsol and RPBE gave single points at those structures on the coarse mesh, stretched to each one's own lattice (for r²SCAN+rVV10 only to first order, by the pressure), and take r²SCAN's correction for the mesh and its force constants. Each relaxed its own gases and elements.", "search": "Between them the potentials found 30 forms and tried 138 paths. r²SCAN's runs on those that could matter numbered 45 for single points, 4 for relaxations and 5 for searches for saddles. Each new saddle that converged was followed down to its ends. Twenty random cases were searched again, harder and from another seed but with the same potentials. They gave no path that was over 0.02 eV (1%) lower. The guest may push out a host atom that stays near, but the crystal has no other defect. In a real film, grain boundaries are often much faster than the lattice.", "definitions": "A migration barrier is the highest saddle of the lowest path found on which the guest can travel without end in those directions, over its lowest form. Directions are on the conventional cell's three axes. The diffusivity is a lone interstitial's, from harmonic transition-state theory for each hop found, summed over the crystal's network of them. It counts only the guest's own vibrations, and leaves out the host's, tunnelling, recrossing, expansion, melting and changes of phase. The theory fails where a barrier is under a few kT, and an error of 0.1 eV is 0.75 decades at 400 °C. The activation energy and D₀ are those of the tangent to ln D against 1/kT. The permeability is the interstitials' steady flux times a film's thickness, with 1 bar of each named gas on one side and no guest on the other. It assumes a dilute solution, surfaces in equilibrium with the gases, and that no compound of the guest forms, so under a reactive gas it's only a coefficient, to be scaled down to the guest's real activity. A relaxation volume is the defect's swelling of the crystal at a fixed shape: the rise in the cell's pressure times its volume, over the bulk modulus for an even scaling of the perfect crystal. A free crystal's can differ much where the crystal is anisotropic or its atoms shift under pressure, and a small one even in sign. The strain energy is roughly what the even swelling would release, and hasn't been taken off.", "known_errors": "The main method was set against measurements of B, C, N or O in compounds: 1 of its activation energies was off by 8% (0.17 eV too high). That had too few cases for a verdict. Any other quantity here is unchecked. In tests, a still finer mesh moved barriers by up to 0.04 eV (3%) in eight cases, harder datasets at 600 eV by up to 0.01 eV (1%) in six, and a self-consistent density by as much in five. The fine mesh's own correction can be 0.2 eV (about 10%), so the path that the coarse one chose may not be quite the lowest. The cell's size wasn't tested. Relaxation volumes come from the coarse mesh, and were up to 12% off for five interstitials, and probably about 20% for copper's vacancy, though one doubtful test gave 50%. A hop that seemed to lie well under the highest had only one single point, which can miss its top.", "doubts": ["Some of these results are doubtful; see the notes after them."], "host": {"name": "V₂N", "structure": "ε-Fe₂N type, a hexagonal metal with half its octahedral holes filled", "space_group": "P-31m (162)", "r²SCAN lattice constants, Å": [4.882, 4.882, 4.52], "r²SCAN bulk modulus, under a uniform stretch with no relaxation, GPa": 287, "supercell": "108 sites, about 11 Å or more from their images", "formation energy, eV per atom": {"r²SCAN": -1.08, "r²SCAN+rVV10": -1.13, "PBEsol": -1.12, "RPBE": -0.84}, "r²SCAN mean Bader charges, e": {"V": 0.87, "N": -1.75}}, "traps": "In r²SCAN, the N vacancy binds this guest by 2.08 eV. In r²SCAN, the V vacancy binds this guest by 1.06 eV. Such traps lower the effective diffusivity, but not the steady permeation by interstitials.", "values": {"migration barrier within the (0 0 1) plane, eV": {"static": {"r²SCAN": 1.56, "r²SCAN+rVV10": 1.58, "PBEsol": 1.75, "RPBE": 1.46}, "with zero-point energies": {"r²SCAN": 1.53, "r²SCAN+rVV10": 1.55, "PBEsol": 1.73, "RPBE": 1.43}}, "migration barrier in all three dimensions, eV": {"static": {"r²SCAN": 2.65, "r²SCAN+rVV10": 2.69, "PBEsol": 2.73, "RPBE": 2.46}, "with zero-point energies": {"r²SCAN": 2.64, "r²SCAN+rVV10": 2.68, "PBEsol": 2.72, "RPBE": 2.44}}, "agreement": "r²SCAN, r²SCAN+rVV10, PBEsol and RPBE put the lowest static barrier from 1.46 to 1.75 eV, a spread of 19% of r²SCAN's value.", "diffusivity in the fastest direction": {"direction, in r²SCAN at 400 °C": "within the (0 0 1) plane", "log₁₀ D, with D in m²/s": {"100 °C": {"r²SCAN": -27.4, "r²SCAN+rVV10": -27.7, "PBEsol": -30.4, "RPBE": -26.4}, "400 °C": {"r²SCAN": -18.2, "r²SCAN+rVV10": -18.4, "PBEsol": -19.9, "RPBE": -17.7}, "800 °C": {"r²SCAN": -14.0, "r²SCAN+rVV10": -14.1, "PBEsol": -15.1, "RPBE": -13.7}}, "activation energy at 400 °C, eV": {"r²SCAN": 1.51, "r²SCAN+rVV10": 1.54, "PBEsol": 1.73, "RPBE": 1.44}, "log₁₀ D₀ at 400 °C, with D₀ in m²/s": {"r²SCAN": -6.9, "r²SCAN+rVV10": -6.9, "PBEsol": -6.9, "RPBE": -7.0}}, "diffusivity in the slowest direction": {"direction, in r²SCAN at 400 °C": "along [0 0 1]", "log₁₀ D, with D in m²/s": {"100 °C": {"r²SCAN": -42.0, "r²SCAN+rVV10": -42.5, "PBEsol": -43.1, "RPBE": -39.4}, "400 °C": {"r²SCAN": -26.2, "r²SCAN+rVV10": -26.5, "PBEsol": -26.7, "RPBE": -24.8}, "800 °C": {"r²SCAN": -19.0, "r²SCAN+rVV10": -19.1, "PBEsol": -19.2, "RPBE": -18.0}}, "activation energy at 400 °C, eV": {"r²SCAN": 2.6, "r²SCAN+rVV10": 2.64, "PBEsol": 2.7, "RPBE": 2.43}, "log₁₀ D₀ at 400 °C, with D₀ in m²/s": {"r²SCAN": -6.7, "r²SCAN+rVV10": -6.7, "PBEsol": -6.5, "RPBE": -6.6}}, "log₁₀ of the permeability in the fastest direction, in atoms m⁻¹ s⁻¹": {"under O₂": {"100 °C": {"r²SCAN": 28.1, "r²SCAN+rVV10": 29.6, "PBEsol": 25.3, "RPBE": 19.4}, "400 °C": {"r²SCAN": 23.2, "r²SCAN+rVV10": 24.1, "PBEsol": 21.7, "RPBE": 18.4}, "800 °C": {"r²SCAN": 21.0, "r²SCAN+rVV10": 21.6, "PBEsol": 20.1, "RPBE": 18.0}}, "under H₂O and H₂": {"100 °C": {"r²SCAN": -0.2, "r²SCAN+rVV10": 1.4, "PBEsol": -5.0, "RPBE": -7.4}, "400 °C": {"r²SCAN": 8.7, "r²SCAN+rVV10": 9.6, "PBEsol": 6.0, "RPBE": 4.7}, "800 °C": {"r²SCAN": 13.0, "r²SCAN+rVV10": 13.5, "PBEsol": 11.3, "RPBE": 10.5}}}}, "the lowest form, in r²SCAN": {"form": "The guest lies 1.96 Å from the nearest site, which is one of V.", "guest's nearest atoms' distances, Å": {"V": [2.01, 2.01, 2.01, 2.01, 2.01, 2.01], "N": [2.41, 2.41]}, "guest's Bader charge, e": -1.33, "guest's Bader volume, Å³": 8.0, "quanta of the guest's vibrations, meV": [59, 59, 75], "relaxation volume, Å³": 4.3, "strain energy of the fixed cell, eV": 0.01, "atoms around the guest (x y z from it, Å)": "V 1.62 -0.02 1.19; V -0.79 1.41 1.19; V -0.83 -1.39 1.19; V 0.83 -1.39 -1.19; V 0.79 1.41 -1.19; V -1.62 -0.02 -1.19; N 0.00 0.00 2.41; N 0.00 0.00 -2.41; N 2.41 1.39 0.00; N 0.00 -2.79 0.00; N -2.41 1.39 0.00; V 1.66 -2.81 1.10; V 1.61 2.84 1.10; V 3.27 -0.03 -1.10; V -3.27 -0.03 1.10; V -1.61 2.84 -1.10; V -1.66 -2.81 -1.10"}, "the highest saddle for travel within the (0 0 1) plane, in r²SCAN": {"on a hop in which": "the guest moves 1.47 Å", "form": "The guest lies 1.38 Å from the nearest site, which is one of V.", "guest's nearest atoms' distances, Å": {"V": [1.85, 1.86, 2.08, 2.33]}, "guest's Bader charge, e": -1.23, "guest's Bader volume, Å³": 9.1, "quanta of the guest's vibrations across the path, meV": [39, 94], "relaxation volume, Å³": 6.2, "strain energy of the fixed cell, eV": 0.03, "atoms around the guest (x y z from it, Å)": "V -1.06 0.26 1.49; V 1.28 0.27 -1.32; V -1.44 -1.13 -0.97; V 1.66 -1.15 1.17; V -1.47 1.68 -0.98; N -2.43 0.28 0.08; N 0.13 -1.17 -2.22; N 2.60 0.28 0.13; N 0.09 -1.17 2.38; V 1.74 1.73 1.19; N 0.12 1.68 -2.18; N 0.11 1.68 2.35; V 0.93 -2.60 -1.06; V -0.71 -2.61 1.25; V 0.93 3.09 -1.03; V -0.70 3.09 1.22; V -0.66 0.26 -3.34"}, "the highest saddle for travel in all three dimensions, in r²SCAN": {"on a hop in which": "an atom of N moves 1.94 Å", "form": "The guest is on a site of N, 0.05 Å from its centre. Site with no atom of its own within 0.7 Å: N (2.9 Å from the guest). An atom of N (2.7 Å from the guest) lies off the sites, or shares one. An atom of N (3.6 Å from the guest) lies off the sites, or shares one.", "guest's nearest atoms' distances, Å": {"V": [1.99, 2.0, 2.01, 2.03, 2.03, 2.04]}, "guest's Bader charge, e": -1.38, "guest's Bader volume, Å³": 8.5, "quanta of the guest's vibrations, meV": [59, 63, 76], "relaxation volume, Å³": 7.4, "strain energy of the fixed cell, eV": 0.04, "atoms around the guest (x y z from it, Å)": "V -0.80 1.39 -1.18; V 1.72 -0.03 -1.01; V -1.66 -0.01 1.13; V 0.56 -1.66 1.03; V 0.85 1.44 1.15; V -0.82 -1.44 -1.20; N 2.20 -1.00 1.15; N 0.02 2.79 -0.02; N -2.43 -1.44 -0.03; V -1.60 2.82 1.14; V 1.64 2.80 -1.18; V -3.25 -0.03 -1.19"}, "path": {"about": "These hops can be repeated without end, with any steps between forms that differ by under 0.35 Å, which are taken to have no barrier and aren't listed. Energies here are r²SCAN's with the quicker settings, which can be 0.1 eV or more off, over form A, which is the lowest. A form with no energy wasn't fully relaxed in DFT, and its shape may be a learned potential's.", "forms": {"A": {"energy, eV": 0.0, "form": "The guest lies 1.96 Å from the nearest site, which is one of V.", "guest's nearest atoms' distances, Å": {"V": [2.01, 2.01, 2.01, 2.01, 2.01, 2.01], "N": [2.41, 2.41]}}, "B": {"energy, eV": null, "form": "The guest lies 1.39 Å from the nearest site, which is one of V.", "guest's nearest atoms' distances, Å": {"V": [1.86, 1.87, 2.0, 2.0], "N": [2.33]}}}, "hops": [{"from": "A", "to": "B", "in which": "the guest moves 1.47 Å", "top, eV": 1.56}, {"from": "B", "to": "A", "in which": "the guest moves 1.47 Å", "top, eV": 1.56}]}, "notes_on_the_results": {"doubts": ["At a limiting saddle it's mostly the host's atoms that move, so its prefactor assumes a quantum of 20 meV for them.", "A hop for a further direction lies only a little under the highest by a single point, and its saddle wasn't converged, so that barrier might be higher."]}, "run_times": ["a perfect crystal, relaxed in r²SCAN in VASP, 3 runs (1 to 9 atoms): 64 to 2,169 s each on 32 vCPUs (AMD EPYC, Intel Xeon).", "a perfect crystal, relaxed in PBEsol in VASP, 2 runs (1 to 9 atoms): 40 to 711 s each on 32 vCPUs (AMD EPYC, Intel Xeon).", "a perfect crystal, relaxed in RPBE in VASP, 2 runs (1 to 9 atoms): 37 to 875 s each on 32 vCPUs (AMD EPYC, Intel Xeon).", "a perfect crystal, relaxed in r²SCAN+rVV10 in VASP, 2 runs (1 to 9 atoms): 111 to 1,196 s each on 32 vCPUs (AMD EPYC).", "a reference gas, relaxed in r²SCAN in VASP, with its vibrations, 4 runs (2 to 3 atoms): 197 to 478 s each on 16 vCPUs (AMD EPYC).", "a reference gas, relaxed in PBEsol in VASP, with its vibrations, 4 runs (2 to 3 atoms): 131 to 297 s each on 16 vCPUs (AMD EPYC, Intel Xeon).", "a reference gas, relaxed in RPBE in VASP, with its vibrations, 4 runs (2 to 3 atoms): 90 to 297 s each on 16 vCPUs (AMD EPYC, Intel Xeon).", "a reference gas, relaxed in r²SCAN+rVV10 in VASP, with its vibrations, 4 runs (2 to 3 atoms): 550 to 1,448 s each on 16 vCPUs (AMD EPYC).", "single points in r²SCAN and r²SCAN+rVV10 in VASP, with Bader charges by critic2, and r²SCAN's levels on the fine mesh, 9 runs (108 to 109 atoms): 3,217 to 11,153 s each on 32 vCPUs (AMD EPYC, Intel Xeon).", "a PBEsol single point in VASP, on the coarse mesh, 9 runs (108 to 109 atoms): 601 to 1,089 s each on 16 vCPUs (AMD EPYC).", "a RPBE single point in VASP, on the coarse mesh, 9 runs (108 to 109 atoms): 713 to 1,208 s each on 16 vCPUs (AMD EPYC, Intel Xeon).", "a search for forms and paths with the learned potential PET-MAD-S 1.6, which only proposes structures (109 atoms): 1,489 s on 8 vCPUs (Intel Xeon).", "a search for forms and paths with the learned potential PET-OMAD-S 1.0, which only proposes structures (109 atoms): 1,485 s on 8 vCPUs (AMD EPYC).", "the choice of the next runs, with any further paths from the learned potential PET-MAD-S 1.6, 9 runs: 2 to 583 s each on 4 vCPUs (AMD EPYC, Intel Xeon).", "a r²SCAN single point in VASP, to screen a proposed structure, 45 runs (109 atoms): 576 to 1,571 s each on 16 vCPUs (AMD EPYC, Intel Xeon).", "a r²SCAN relaxation in VASP, with the guest's force constants, 4 runs (109 atoms): 1,957 to 3,456 s each on 32 vCPUs (AMD EPYC, Intel Xeon).", "a r²SCAN search for a saddle in VASP, with the guest's force constants and a descent to its ends, 5 runs (109 atoms): 4,676 to 7,234 s each on 32 vCPUs (AMD EPYC, Intel Xeon).", "PBEsol single points in VASP, with and without spin, 2 runs (109 atoms): 1,535 to 2,037 s each on 16 vCPUs (AMD EPYC)."]}